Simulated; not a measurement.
{"formula": "GeSi3", "space_group": "P-4m2", "property": "a dopant's or impurity's charge states, levels and formation energy", "of": {"defect": "interstitial P"}, "series": ["Guests between the atoms in GeSi3 (P-4m2)", "P between the atoms in different crystals"], "results": {"r²SCAN": {"method": {"name": "r²SCAN supercell at one k-point, searched from several starting structures in PBEsol, corrected for its size, and set against HSE06's band edges, with the energies of the states that are stable or nearly so from a larger supercell of 96 atoms at four k-points", "program": "VASP 6.6.1 for the supercells and the alignment of the band edges, and our DFT code for the host's permittivities, gap in HSE06 and competing phases, with our own scripts for the search, the relaxations and the size correction", "known_error": "As it's run here, against 10 measured levels of interstitials (all in Si or Ge), this method was 0.08 eV off on average, or 7% of the gap (18% at worst), where guessing mid-gap is 27% off. Any that it didn't find in the gap (2) count as at its edge. That passed our mark. For impurities of all sorts it missed our pass mark in Ge, since it lacked over a fifth of the levels and it often mistook the change from one guest to another: 29 levels were 24% of the gap off on average, and mostly too high. The tests of the method as it's run here weren't blind: the calculation, and our rules for which values count, were refined after results on those cases had been seen, though nothing was fitted to them. Formation energies were checked only for 8 interstitial 3d metals in Si, and were 0.43 eV (16%) from measured ones on average, and mostly too low.", "formation_energies": "They are VASP's, all lowered by 0.02 eV, which is our DFT code's difference from it on single points at a charge of 0, each with its own elements. That is because VASP's PAW files here are lighter."}, "values": {"host_band_gap_in_HSE06_eV": 0.92, "stable_charges": [1, 0, -1], "transition_levels": [{"charges": "+1/0", "above_valence_band_eV": 0.4, "below_conduction_band_eV": 0.52}, {"charges": "0/-1", "above_valence_band_eV": 0.59, "below_conduction_band_eV": 0.34}], "formation_energy_with_fermi_level_at_valence_band_top_eV": {"+1": 3.19, "0": 3.59, "-1": 4.18}, "formation_energy_with_fermi_level_in_mid_gap_eV": 3.59, "growth_for_these_energies": {"favours_the_defect": "most", "chemical_potentials_from_elements_at_0_K_eV": {"P": -0.36}, "in_equilibrium_with": ["the phases into which the crystal would decompose, in its place", "elemental Si", "solid SiP from the Materials Project"]}, "unpaired_electrons": {"+1": 0, "0": 1, "-1": 0}, "capture_of_a_carrier": {"check_of_the_relaxation_energy": {"method": "r²SCAN in VASP, on its own structures, corrected for each cell's size", "in_the_first_supercell_at_one_k_point_eV": 0.17, "in_96_atoms_with_four_k_points_eV": 0.21}, "charge_before": 1, "captures": "electron", "zero_phonon_line_eV": 0.52, "relaxation_energy_eV": 0.17, "mean_phonon_energy_meV": 22, "huang_rhys_factor": null, "classical_barrier_to_nonradiative_capture_eV": 0.18, "emission_peak_if_radiative_eV": 0.35, "emission_width_at_300_K_eV": 0.23}}, "bader_charges": {"method": "Bader's partition of r²SCAN's density in our DFT code, on VASP's structures and spins, in units of e. They are usually much smaller than formal charges.", "doubt": "For this defect, or for many in silicon, our DFT code warned of the partition, or left some electrons in basins without a nucleus. So all these charges may be far off.", "by_the_cell's_charge": {"+1": {"guest": -1.25, "nearest_neighbours": [{"element": "Ge", "count": 1, "mean_charge": -0.27, "in_the_perfect_crystal": -0.37}, {"element": "Si", "count": 2, "mean_charge": 0.31, "in_the_perfect_crystal": 0.17}]}, "0": {"guest": -1.38, "nearest_neighbours": [{"element": "Si", "count": 4, "mean_charge": 0.29, "in_the_perfect_crystal": 0.1}]}, "−1": {"guest": -1.5, "nearest_neighbours": [{"element": "Si", "count": 3, "mean_charge": 0.41, "in_the_perfect_crystal": 0.08}]}}}, "second_code": {"method": "Our DFT code repeated the stable states in r²SCAN as single points on VASP's structures and spins, with its own PAW files and its own energies of the elements. It then searched each for a lower electronic state, with the spin free and the atoms held. The structures, the band edges, any change in a larger supercell and any hydrogen-like estimate are taken from the first calculation, so those aren't checked.", "levels_above_valence_band": {"(+1/0)": {"VASP_eV": 0.4, "dft_eV": 0.4, "difference_as_percent_of_the_gap": -0.6}, "(0/−1)": {"VASP_eV": 0.59, "dft_eV": 0.58, "difference_as_percent_of_the_gap": -0.4}}, "formation_energy_from_the_elements_in_mid_gap": {"VASP_eV": 3.25, "dft_eV": 3.23, "difference_as_percent": -0.6}, "search_by_charge": {"+1": "It found no state more than 0.05 eV lower.", "0": "It found no state more than 0.05 eV lower.", "−1": "It found no state more than 0.05 eV lower."}}, "g0w0": {"method": "Our DFT code ran G₀W₀ from r²SCAN, without spin–orbit coupling, on the host's own cell, with a k-mesh of 4×4×3, and on the defect's closed shells, with the supercell's 48 sites and one k-point. A closed shell's quasiparticle gives the level with the atoms held, and our own code corrects that for the cell's size, taking its charge as a point. VASP's energy of the relaxation that follows is added where an electron leaves, and subtracted where one arrives. A level that takes several electrons at once is the mean of its steps. These levels weren't converged in the cell's size or checked against measurements, and a d or f level can depend strongly on the functional from which G₀W₀ starts.", "host's_gap_eV": 1.05, "levels": {"(+1/0)": {"r²SCAN's_level_as_percent_of_HSE06's_gap": 44, "G₀W₀'s_level_above_its_valence_band_eV": 0.45, "as_percent_of_its_gap": 43, "steps": [{"from_charge": 1, "to_charge": 0, "G₀W₀'s_level_with_the_atoms_held_eV": 0.66, "r²SCAN's_relaxation_energy_eV": 0.17, "change_in_a_larger_supercell_eV": -0.03}]}, "(0/−1)": {"r²SCAN's_level_as_percent_of_HSE06's_gap": 64, "G₀W₀'s_level_above_its_valence_band_eV": 0.63, "as_percent_of_its_gap": 60, "steps": [{"from_charge": -1, "to_charge": 0, "G₀W₀'s_level_with_the_atoms_held_eV": 0.46, "r²SCAN's_relaxation_energy_eV": 0.12, "change_in_a_larger_supercell_eV": 0.06}]}}}}, "HSE06": {"method": {"name": "HSE06 supercell at one k-point, with the atoms relaxed from where r²SCAN left them after a search in PBEsol, and corrected for its size, with r²SCAN's changes of energy in a larger supercell of 96 atoms at four k-points", "program": "Our DFT code, after the semilocal runs in VASP 6.6.1, with our own scripts for the search, the relaxations and the size correction", "known_error": "As it's run here, against 9 measured levels of interstitials (all in Si or Ge), this method was 0.13 eV off on average, or 12% of the gap (28% at worst), where guessing mid-gap is 26% off. Any that it didn't find in the gap (2) count as at its edge. That missed our pass mark, since it lacked over a fifth of the levels. It gave no value for 1 more. For impurities of all sorts it missed our pass mark in Ge, since it lacked over a fifth of the levels and it often mistook the change from one guest to another: 30 levels were 24% of the gap off on average, and mostly too high. The tests of the method as it's run here weren't blind: the calculation, and our rules for which values count, were refined after results on those cases had been seen, though nothing was fitted to them."}, "values": {"host_band_gap_eV": 0.91, "stable_charges": [1, 0, -1], "transition_levels": [{"charges": "+1/0", "above_valence_band_eV": 0.46, "below_conduction_band_eV": 0.45}, {"charges": "0/-1", "above_valence_band_eV": 0.54, "below_conduction_band_eV": 0.37}], "capture_of_a_carrier": {"check_of_the_relaxation_energy": {"method": "r²SCAN in VASP, on its own structures, corrected for each cell's size", "in_the_first_supercell_at_one_k_point_eV": 0.42, "in_96_atoms_with_four_k_points_eV": 0.29, "note": "If the defect's level is nearly degenerate, those four can hide a real Jahn–Teller distortion, and that cell's value may itself be too low."}, "doubt": "In r²SCAN a larger supercell with four k-points makes the relaxation energy 31% lower. If the defect's level is nearly degenerate, those four can hide a real Jahn–Teller distortion, and that cell's value may itself be too low. Neither cell's value is known to be right. This capture's own is the first cell's, so it and the distance, Huang–Rhys factor, barrier and emission that go with it can't be trusted. The zero-phonon line doesn't depend on it.", "charge_before": 0, "captures": "hole", "zero_phonon_line_eV": 0.46, "relaxation_energy_eV": 0.53, "mean_phonon_energy_meV": 20, "huang_rhys_factor": null, "classical_barrier_to_nonradiative_capture_eV": null, "emission_peak_if_radiative_eV": null, "emission_width_at_300_K_eV": null}}}, "DD-RSH-CAM": {"method": {"name": "DD-RSH-CAM supercell at one k-point, with the atoms relaxed from where r²SCAN left them after a search in PBEsol, and corrected for its size, with r²SCAN's changes of energy in a larger supercell of 96 atoms at four k-points", "program": "Our DFT code, after the semilocal runs in VASP 6.6.1, with our own scripts for the search, the relaxations and the size correction", "known_error": "As it's run here, against 9 measured levels of interstitials (all in Si or Ge), this method was 0.23 eV off on average, or 20% of the gap (54% at worst), and mostly too high, where guessing mid-gap is 26% off. Any that it didn't find in the gap (2) count as at its edge. That missed our pass mark, since it lacked over a fifth of the levels. It gave no value for 1 more. For impurities of all sorts it missed our pass mark in Ge, since it lacked over a fifth of the levels and it often mistook the change from one guest to another: 30 levels were 23% of the gap off on average, and mostly too high. The tests of the method as it's run here weren't blind: the calculation, and our rules for which values count, were refined after results on those cases had been seen, though nothing was fitted to them."}, "values": {"host_band_gap_eV": 0.86, "stable_charges": [1, 0, -1], "transition_levels": [{"charges": "+1/0", "above_valence_band_eV": 0.44, "below_conduction_band_eV": 0.43}, {"charges": "0/-1", "above_valence_band_eV": 0.51, "below_conduction_band_eV": 0.36}], "capture_of_a_carrier": {"check_of_the_relaxation_energy": {"method": "r²SCAN in VASP, on its own structures, corrected for each cell's size", "in_the_first_supercell_at_one_k_point_eV": 0.42, "in_96_atoms_with_four_k_points_eV": 0.29, "note": "If the defect's level is nearly degenerate, those four can hide a real Jahn–Teller distortion, and that cell's value may itself be too low."}, "doubt": "In r²SCAN a larger supercell with four k-points makes the relaxation energy 31% lower. If the defect's level is nearly degenerate, those four can hide a real Jahn–Teller distortion, and that cell's value may itself be too low. Neither cell's value is known to be right. This capture's own is the first cell's, so it and the distance, Huang–Rhys factor, barrier and emission that go with it can't be trusted. The zero-phonon line doesn't depend on it.", "charge_before": 0, "captures": "hole", "zero_phonon_line_eV": 0.44, "relaxation_energy_eV": null, "mean_phonon_energy_meV": null, "huang_rhys_factor": null, "classical_barrier_to_nonradiative_capture_eV": null, "emission_peak_if_radiative_eV": null, "emission_width_at_300_K_eV": null}}}}, "agreement": "The functionals r²SCAN, HSE06 and DD-RSH-CAM agree that this defect can turn positive (a donor level) or negative (an acceptor level), and that it is stable at a charge of +1, 0 and −1. A level counts here however deep it is, and needn't dope the crystal. Of the levels that can be compared, (+1/0) differs most: r²SCAN, HSE06 and DD-RSH-CAM put it 43%, 51% and 51% of the way up their gaps, and differ by 8% of the gap. These results aren't independent: the hybrids start from r²SCAN's structures and spins, or from each other's, and try no other charge, and r²SCAN takes HSE06's band edges.", "formation_energy_from_the_elements_in_mid_gap": {"about": "The guest comes from its element at 0 K, and any atom that it replaces returns to its own, so no compound limits their chemical potentials. The Fermi level is in the middle of HSE06's gap, and each method has its own lowest charge there. The elements have r²SCAN's structures and magnetic orders in each method, but for weak moments and moves worth under 0.05 eV, and any change that r²SCAN found in a larger supercell is added in each. Unless it's noted otherwise, the r²SCAN and rev-vdW-DF2 values are VASP's, shifted by our DFT code's difference from it on single points in r²SCAN. The HSE06 value comes from the same code and supercells as its levels, with no dispersion forces. The rev-vdW-DF2 value comes from single points in VASP on r²SCAN's structures and spins, at each charge within 0.5 eV of the lowest in r²SCAN. HSE06's and rev-vdW-DF2's formation energies haven't been checked against measurements. The charge in mid-gap is 0 in r²SCAN, +1 in HSE06, +1 in rev-vdW-DF2.", "r²SCAN": {"program": "VASP, shifted towards our DFT code", "charge": 0, "energy_eV": 3.23}, "HSE06": {"program": "our DFT code", "charge": 1, "energy_eV": 3.23, "by_charge_with_fermi_level_at_valence_band_top_eV": {"+1": 2.77, "0": 3.24, "−1": 3.78}}, "rev-vdW-DF2": {"program": "VASP, shifted towards our DFT code", "charge": 1, "energy_eV": 3.0}, "agreement": {"on_the_sign": "they agree", "spread_eV": 0.23, "spread_as_percent_of_the_mean_size": 7}}, "explaining_quantities": {"about": "These are for the first supercell, and the charges that came out stable, except those whose energy is only an estimate. Each functional relaxes from the last one's structure, and stops once it's predicted to gain under 8 meV more (16 in r²SCAN, after its first step), so distances may be a few hundredths of an Å off its own minimum, or still the last one's. One k-point can split bonds that should be equal, by as much as 6% for a soft centre in a narrow gap, and so a splitting of that size doesn't show a real distortion. A guest's move off its site may be false too. Orbitals are Kohn–Sham ones at the supercell's one k-point, which misses the band edges, and count from that functional's own valence-band top with no correction for the cell's charge, so they aren't transition levels. The nearest atoms needn't all be bonded.", "host_band_edges_on_r²SCAN's_structure_with_the_mean_potentials_aligned": {"r²SCAN": {"valence_band_top_eV": 0.0, "conduction_band_bottom_eV": 0.57}, "HSE06": {"valence_band_top_eV": -0.23, "conduction_band_bottom_eV": 0.69}}, "host_static_permittivity_in_r²SCAN_principal_values": [12.4, 12.4, 12.4], "r²SCAN": {"moments_and_shares": "within VASP's atomic spheres", "by_charge": {"+1": {"nearest_atoms_Å": {"Si": [2.22, 2.24, 2.72], "Ge": [2.25]}, "largest_move_of_a_host_atom_Å": 0.67, "the_cell's_moment_μB": 0, "highest_filled_orbital": {"eV": -0.4, "percent_on_the_guest": 2}, "lowest_empty_orbital": {"eV": 0.53, "percent_on_the_guest": 4}}, "0": {"nearest_atoms_Å": {"Si": [2.17, 2.19, 2.49, 2.51]}, "largest_move_of_a_host_atom_Å": 0.6, "the_cell's_moment_μB": 1, "moment_on_the_guest_μB": 0.1, "highest_filled_orbital": {"eV": -0.08, "percent_on_the_guest": 15}, "lowest_empty_orbital": {"eV": 0.31, "percent_on_the_guest": 18}}, "-1": {"nearest_atoms_Å": {"Si": [2.15, 2.18, 2.53, 2.63]}, "largest_move_of_a_host_atom_Å": 0.65, "the_cell's_moment_μB": 0, "highest_filled_orbital": {"eV": 0.05, "percent_on_the_guest": 26}, "lowest_empty_orbital": {"eV": 1.22, "percent_on_the_guest": 2}}}}, "HSE06": {"moments_and_shares": "Hirshfeld's and Voronoi's, in our DFT code", "by_charge": {"+1": {"nearest_atoms_Å": {"Si": [2.23, 2.25, 2.73], "Ge": [2.24]}, "largest_move_of_a_host_atom_Å": 0.68, "the_cell's_moment_μB": 0, "highest_filled_orbital": {"eV": -0.43, "percent_on_the_guest": 2}, "lowest_empty_orbital": {"eV": 0.92, "percent_on_the_guest": 3}}, "0": {"nearest_atoms_Å": {"Si": [2.17, 2.19, 2.49, 2.53]}, "largest_move_of_a_host_atom_Å": 0.61, "the_cell's_moment_μB": 1, "moment_on_the_guest_μB": 0.17, "highest_filled_orbital": {"eV": -0.04, "percent_on_the_guest": 14}, "lowest_empty_orbital": {"eV": 0.68, "percent_on_the_guest": 14}}, "-1": {"nearest_atoms_Å": {"Si": [2.15, 2.18, 2.53, 2.64]}, "largest_move_of_a_host_atom_Å": 0.66, "the_cell's_moment_μB": 0, "highest_filled_orbital": {"eV": 0.07, "percent_on_the_guest": 24}, "lowest_empty_orbital": {"eV": 1.59, "percent_on_the_guest": 1}}}}, "DD-RSH-CAM": {"moments_and_shares": "Hirshfeld's and Voronoi's, in our DFT code", "by_charge": {"+1": {"nearest_atoms_Å": {"Si": [2.23, 2.25, 2.72], "Ge": [2.25]}, "largest_move_of_a_host_atom_Å": 0.68, "the_cell's_moment_μB": 0, "highest_filled_orbital": {"eV": -0.42, "percent_on_the_guest": 2}, "lowest_empty_orbital": {"eV": 0.89, "percent_on_the_guest": 3}}, "0": {"nearest_atoms_Å": {"Si": [2.18, 2.19, 2.49, 2.53]}, "largest_move_of_a_host_atom_Å": 0.61, "the_cell's_moment_μB": 1, "moment_on_the_guest_μB": 0.16, "highest_filled_orbital": {"eV": -0.05, "percent_on_the_guest": 13}, "lowest_empty_orbital": {"eV": 0.63, "percent_on_the_guest": 14}}, "-1": {"nearest_atoms_Å": {"Si": [2.15, 2.18, 2.53, 2.64]}, "largest_move_of_a_host_atom_Å": 0.66, "the_cell's_moment_μB": 0, "highest_filled_orbital": {"eV": 0.03, "percent_on_the_guest": 22}, "lowest_empty_orbital": {"eV": 1.52, "percent_on_the_guest": 1}}}}}, "structure": {"host": {"relaxed_in": "r²SCAN", "relaxed_by": "our DFT code", "cell": {"a": 3.886, "c": 5.493}, "sites": [["Ge", "1a", 0, 0, 0], ["Si", "1c", 0.5, 0.5, 0.5], ["Si", "2g", 0, 0.5, 0.2549]], "starting_structure": "an ordered model of a disordered alloy, made by putting other elements into a structure from the Materials Project or the Crystallography Open Database and relaxing it with the learned potential PET-OMat"}, "defect_in_r²SCAN": {"supercell_vectors_Å": [[-3.886, -7.771, -5.493], [3.886, -7.771, 5.493], [-7.771, 3.886, 5.493]], "the_16_nearest_atoms_from_the_guest_by_charge_Å": {"+1": [["Si", -0.88, -2.02, 0.28], ["Si", -0.83, 2.07, 0.23], ["Ge", -0.77, 0.2, -2.1], ["Si", 1.18, -1.97, 1.45], ["Si", 1.12, 0.1, 2.61], ["Si", 1.2, 2.16, 1.43], ["Ge", 2.99, 0.1, -1.4], ["Si", 1.32, 0.14, -3.13], ["Si", 3.02, -1.87, -0.03], ["Si", 3.04, 2.07, -0.04], ["Si", -2.88, -1.89, 1.42], ["Si", -2.85, 2.04, 1.39], ["Si", -2.79, 0.08, 2.69], ["Ge", -0.81, -3.72, -1.41], ["Ge", -0.8, 0.11, 4.01], ["Ge", -0.78, 3.83, -1.45]], "0": [["Si", 0.43, 0.77, 1.99], ["Si", 0.62, -2.1, -0.04], ["Si", -1.46, -1.66, -1.14], ["Si", 0.54, 2.44, 0.27], ["Si", -1.4, 2.28, -1.08], ["Ge", -1.45, 0.34, -2.51], ["Si", 2.58, -1.74, -1.21], ["Ge", 2.44, 0.31, -2.45], ["Si", 2.47, 2.28, -1.07], ["Ge", -1.54, 0.4, 3.19], ["Si", -3.28, 0.3, 1.55], ["Si", -3.33, -1.66, 0.26], ["Si", 0.51, 0.33, -3.88], ["Ge", 2.47, 0.38, 3.09], ["Si", 0.52, -3.61, 1.69], ["Si", -3.34, 2.28, 0.27]], "-1": [["Si", 0.49, 0.87, 1.9], ["Si", 0.53, -2.11, -0.14], ["Si", 0.52, 2.47, 0.19], ["Si", -1.47, -1.77, -1.29], ["Si", -1.39, 2.24, -1.16], ["Ge", -1.44, 0.29, -2.57], ["Si", 2.52, -1.73, -1.27], ["Ge", -1.49, 0.41, 3.09], ["Ge", 2.42, 0.32, -2.53], ["Si", 2.45, 2.29, -1.15], ["Si", -3.25, 0.3, 1.45], ["Si", -3.32, -1.66, 0.15], ["Ge", 2.49, 0.39, 3.01], ["Si", 0.52, -3.58, 1.6], ["Si", 0.5, 0.34, -3.97], ["Si", -3.33, 2.29, 0.18]]}}}, "notes": {"on all the methods": ["Charges from +1 to −3 were calculated, in a supercell of 48 atoms whose images lie 10.3 Å apart. There, at one mean-value k-point, away from Γ, VASP relaxed 72 defect structures with PBEsol, and then, with r²SCAN, the best at each charge that the defect held. A relaxation stops, often at its first step in the second functional, once it is predicted to gain under 4 meV more in the first or 8 meV in the second (16 after its first step), and that gain is counted. One that runs out of steps may have up to 50 meV left. The size correction (after Kumagai and Oba) uses a static permittivity of 12.4. Of the structures in PBEsol, 36 began from random places, at charges of +1, 0 and −1. Where PBEsol left other forms near the best there, the lowest few were relaxed in r²SCAN too. Last, six in PBEsol began from the best structure of a nearby charge. That stage found no clearly lower state that is counted. Since the first supercell's size can decide between close structures, nine more of them, at charges of +1, 0 and −1, were relaxed in r²SCAN in a larger one too. No clearly lower state came of that.", "Only its likeliest places and some random ones were calculated, so a lower one may have been missed.", "A guest that takes a host atom's site, and leaves that atom between the others, can count as this defect too, but the search often misses such forms. The values aren't compared with those of the two as separate defects, which may cost less.", "Only the nearest neighbours are listed, so longer bonds may be left out.", "Every value leaves out spin–orbit coupling, which in r²SCAN narrows the host's gap by 0.04 eV (7%).", "The host was relaxed with its symmetry kept. On a coarser k-mesh that both codes took, VASP's gap with the supercell's PAW files differs from our DFT code's in HSE06 by +0.010 eV (+1.1%), and in DD-RSH-CAM by +0.031 eV (+3.5%).", "DD-RSH-CAM's share of exact exchange comes from the electronic permittivity in r²SCAN, and wasn't made self-consistent. Fitted to the screening in the random-phase approximation on r²SCAN's bands, its inverse range is 1.23 Å⁻¹.", "The search can still miss a lower structure. In 91 settled defects of a random sample, twelve further random starting structures at each charge that they held lowered the least energy at some Fermi level by over 0.1 eV in 11, in r²SCAN's first supercell. The median of those falls was 0.4 eV (17% of the gap), and the largest 1.9 eV. Counting unstable charges too, 27 of 424 states fell by over 0.1 eV. This record's values include no such further random structures.", "To scale any error here, 0.1 eV is 11% of this crystal's gap in HSE06. The tests and other runs of ours that the methods' notes cite mostly used earlier builds of the programs."], "on r²SCAN": ["Aligned by the mean electrostatic potential, HSE06's valence-band top lies 0.23 eV below r²SCAN's, and its conduction-band bottom 0.12 eV above r²SCAN's, whose gap is 0.57 eV with the supercell's settings. Unless it is said below, a deep level stays put while those edges move, so its depth changes by that edge's shift.", "With r²SCAN, VASP also relaxed the states that are stable or nearly so in a larger supercell, of 96 atoms whose images lie 13.5 Å apart, and corrected them likewise. That changed their energies by +0.18 eV at +1, +0.15 eV at 0 and +0.21 eV at −1. In that cell they and the perfect crystal were last relaxed with four k-points in place of one, which by itself changed their energies by up to 0.04 eV. The results include those changes, while the structures and the relaxation that follows a capture are the first cell's. Any other charge takes the change of the nearest one that was repeated. Counting from the valence-band top, the first cell alone gave (+1/0) at 0.43 eV; (0/−1) at 0.53 eV. A still larger cell might move the formation energy by up to as much again, either way.", "At a charge of −1, it has 3 Si at 2.15 to 2.53 Å. At a charge of 0, with one unpaired electron and 66% of the atoms' spin on one P, two Si and one Ge, it has 4 Si at 2.17 to 2.51 Å. At a charge of +1, it has 2 Si at 2.23 Å and 1 Ge at 2.25 Å.", "These energies put the crystal 8 meV per atom above its competing phases of other formulas, which is within the functional's error, so it is taken as level with them, which narrows the chemical potentials' range or fixes them. From its element at 0 K, whatever else that would form, it costs 0.36 eV less.", "At a charge of +1 the defect can capture an electron from the conduction-band bottom, which frees 0.52 eV. The atoms then move, by 11.2 amu^½ Å in mass-weighted distance, and give 0.17 eV to phonons, so the emission peaks at 0.35 eV. By the forces that set off that motion, the phonons' mean energy is 22 meV. That makes the band 0.14 eV wide at half its height in the cold, and 0.23 eV at 300 K. The two states' parabolas cross 0.18 eV up, which is the classical barrier to capture without light. Any error in HSE06's gap passes into these energies. Stiff modes rule the phonons' mean energy, and far softer ones the atoms' motion, so that Huang–Rhys factor can't be trusted. In our tests of an earlier version of this method in GaN, emission peaks were 0.15 to 0.9 eV too low, or 4 to 26% of its gap.", "With the Fermi level at the valence-band top, the formation energy is 7.02 eV at a charge of −2 and 8.84 eV at −3. By these runs those charges are never stable, and in a larger cell the defect may not keep them.", "The charge 0 is stable by only 0.09 eV, which is within this method's error, so it may not be stable at all.", "The chemical potentials rest on energies at 0 K in r²SCAN, by our DFT code, of the elements, the host and any competing phases, each relaxed within its symmetry and searched for lower magnetic states in small cells. Those phases were picked from lists of known and predicted crystals by earlier calculations and learned potentials' estimates, so one may have been missed. Unmeasured cells that seem to be only the host with a little of the guest weren't counted."], "on HSE06": ["Our DFT code then relaxed the perfect cell and five of the defect's structures in HSE06, on the same lattice. The perfect cell's atoms hardly moved. The valence-band top and the gap of 0.91 eV are HSE06's by our DFT code for the crystal's own cell, whose atoms were relaxed likewise, but on a k-mesh and with its symmetry kept. That narrowed the gap by 0.01 eV.", "At each structure's end our DFT code searched for a lower electronic state, with the net spin free. The atoms were held in that search, so it can miss a state that is lower only once they have moved. For the states that count it found none more than 0.03 eV lower.", "With r²SCAN, VASP also relaxed the states that are stable or nearly so in a larger supercell, of 96 atoms whose images lie 13.5 Å apart, and corrected them likewise. That changed their energies by +0.18 eV at +1, +0.15 eV at 0 and +0.21 eV at −1. In that cell they and the perfect crystal were last relaxed with four k-points in place of one, which by itself changed their energies by up to 0.04 eV. HSE06 wasn't run in that cell, and its energies at those charges are given the same changes. Any other charge takes the change of the nearest one that was repeated.", "As the Fermi level rises through the gap, the defect's charge goes from +1 to 0, then −1. (+1/0) lies 0.46 eV above the valence-band top and 0.45 eV below the conduction-band bottom. (0/−1) lies 0.54 eV above the valence-band top and 0.37 eV below the conduction-band bottom.", "Counting from the valence-band top, the study from r²SCAN's energies, in HSE06's gap of 0.92 eV on r²SCAN's structure, has (+1/0) at 0.40 eV; (0/−1) at 0.59 eV.", "At a charge of −1, it has 3 Si at 2.15 to 2.53 Å. At a charge of 0, with one unpaired electron and 59% of the atoms' spin on one P, three Si and one Ge, it has 4 Si at 2.17 to 2.53 Å. At a charge of +1, it has 2 Si at 2.24 Å and 1 Ge at 2.24 Å.", "The defect's own relaxation in HSE06 gained 0.01 eV at +1, 0.01 eV at 0, 0.00 eV at −1, 0.01 eV at −2 and 0.01 eV at −3.", "At a charge of 0 the defect can capture a hole from the valence-band top, which frees 0.46 eV. The atoms then move, by 11.4 amu^½ Å in mass-weighted distance, and give 0.53 eV to phonons. By the forces that set off that motion, the phonons' mean energy is 20 meV. Any error in HSE06's gap passes into these energies. This hybrid's light, as it's calculated here, wasn't checked against measurement. In r²SCAN a larger supercell with four k-points makes the relaxation energy 31% lower. If the defect's level is nearly degenerate, those four can hide a real Jahn–Teller distortion, and that cell's value may itself be too low. Neither cell's value is known to be right. This capture's own is the first cell's, so it and the distance, Huang–Rhys factor, barrier and emission that go with it can't be trusted. The zero-phonon line doesn't depend on it.", "The charge 0 is stable by only 0.04 eV, which is within this method's error, so it may not be stable at all."], "on DD-RSH-CAM": ["Our DFT code then relaxed the perfect cell and five of the defect's structures in DD-RSH-CAM, on the same lattice. The perfect cell's atoms hardly moved. The valence-band top and the gap of 0.86 eV are DD-RSH-CAM's by our DFT code for the crystal's own cell, whose atoms were relaxed likewise, but on a k-mesh and with its symmetry kept. That narrowed the gap by 0.03 eV. DD-RSH-CAM's share of exact exchange falls from 100% at short range to 8% at long range, which is the inverse of the crystal's electronic permittivity, and is half way between at 0.4 Å.", "At each structure's end our DFT code searched for a lower electronic state, with the net spin free. The atoms were held in that search, so it can miss a state that is lower only once they have moved. For the states that count it found none more than 0.03 eV lower.", "With r²SCAN, VASP also relaxed the states that are stable or nearly so in a larger supercell, of 96 atoms whose images lie 13.5 Å apart, and corrected them likewise. That changed their energies by +0.18 eV at +1, +0.15 eV at 0 and +0.21 eV at −1. In that cell they and the perfect crystal were last relaxed with four k-points in place of one, which by itself changed their energies by up to 0.04 eV. DD-RSH-CAM wasn't run in that cell, and its energies at those charges are given the same changes. Any other charge takes the change of the nearest one that was repeated.", "As the Fermi level rises through the gap, the defect's charge goes from +1 to 0, then −1. (+1/0) lies 0.44 eV above the valence-band top and 0.43 eV below the conduction-band bottom. (0/−1) lies 0.51 eV above the valence-band top and 0.36 eV below the conduction-band bottom.", "Counting from the valence-band top, the study from r²SCAN's energies, in HSE06's gap of 0.9 eV, has (+1/0) at 0.40 eV; (0/−1) at 0.59 eV. That puts (+1/0) 0.52 eV and (0/−1) 0.33 eV below HSE06's conduction-band bottom.", "At a charge of −1, it has 3 Si at 2.15 to 2.53 Å. At a charge of 0, with one unpaired electron and 64% of the atoms' spin on one P, four Si and one Ge, it has 4 Si at 2.18 to 2.53 Å. At a charge of +1, it has 2 Si at 2.24 Å and 1 Ge at 2.25 Å.", "The defect's own relaxation in DD-RSH-CAM gained 0.01 eV at +1, 0.01 eV at 0, 0.01 eV at −1, 0.01 eV at −2 and 0.01 eV at −3.", "At a charge of 0 the defect can capture a hole from the valence-band top, which frees 0.44 eV. The atoms then move, by 11.3 amu^½ Å in mass-weighted distance. Any error in DD-RSH-CAM's gap passes into these energies. With the atoms held, the captured hole's level lies near its band as the supercell's own run has that, which needn't be at the edge from which these energies count. So it may be mixed with that band's states, which would weaken the forces, and the relaxation energy, the phonons' energy, the Huang–Rhys factor, the barrier and any emission aren't settled. This hybrid's light, as it's calculated here, wasn't checked against measurement. In r²SCAN a larger supercell with four k-points makes the relaxation energy 31% lower. If the defect's level is nearly degenerate, those four can hide a real Jahn–Teller distortion, and that cell's value may itself be too low. Neither cell's value is known to be right. This capture's own is the first cell's, so it and the distance, Huang–Rhys factor, barrier and emission that go with it can't be trusted. The zero-phonon line doesn't depend on it.", "The charge 0 is stable by only 0.04 eV, which is within this method's error, so it may not be stable at all."]}, "run_times": ["HSE06 single point, with a search for lower states, in our DFT code, 2 runs (48 to 49 atoms): 37 to 65 s each on 8 vCPUs (AMD EPYC).", "HSE06 relaxation, with a search for lower states, in our DFT code, 6 runs (48 to 49 atoms): 29 to 275 s each on 8 vCPUs (AMD EPYC, Intel Xeon).", "HSE06 band edges of the host in our DFT code (4 atoms): 4 s on 16 vCPUs (AMD EPYC).", "HSE06 relaxation of the host's own cell in our DFT code (4 atoms): 11 s on 8 vCPUs (Intel Xeon).", "HSE06 band edges of the host in our DFT code (4 atoms): 14 s on 8 vCPUs (Intel Xeon).", "DD-RSH-CAM single point, with a search for lower states, in our DFT code, 2 runs (48 to 49 atoms): 50 to 68 s each on 8 vCPUs (AMD EPYC).", "DD-RSH-CAM relaxation, with a search for lower states, in our DFT code, 6 runs (48 to 49 atoms): 33 to 926 s each on 8 vCPUs (AMD EPYC, Intel Xeon).", "DD-RSH-CAM band edges of the host in our DFT code (4 atoms): 4 s on 16 vCPUs (AMD EPYC).", "DD-RSH-CAM relaxation of the host's own cell in our DFT code (4 atoms): 11 s on 8 vCPUs (AMD EPYC).", "DD-RSH-CAM band edges of the host in our DFT code (4 atoms): 12 s on 8 vCPUs (Intel Xeon).", "HSE06 single point of a reference in our DFT code (4 atoms): 9 s on 8 vCPUs (AMD EPYC).", "r²SCAN single point, with a search for lower states, in our DFT code, 4 runs (48 to 49 atoms): 20 to 52 s each on 8 vCPUs (AMD EPYC).", "r²SCAN single point of a reference in our DFT code (4 atoms): 3 s on 8 vCPUs (AMD EPYC).", "G₀W₀ of the host in our DFT code (4 atoms): 14 s on 16 vCPUs (Intel Xeon).", "G₀W₀ of a doped supercell in our DFT code, 2 runs (49 atoms): 61 s each on 16 vCPUs (Intel Xeon)."]}